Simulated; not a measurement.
{"formula": "CsTl2AlF6", "space_group": "R-3m", "property": "spin–orbit splittings at the band edges", "method": {"name": "r²SCAN with spin–orbit coupling", "program": "dft", "known_error": "In our tests on 11 semiconductors with no atom heavier than tellurium, r²SCAN's split-off energies were typically 5% under the measured ones (in Carrier and Wei, arXiv:cond-mat/0403409), while its gaps are usually too narrow, and its spin splittings have had only one test against measurement (Sakano et al., arXiv:1205.3005)."}, "notes": ["The bands, and so the gap, were made self-consistent with spin–orbit coupling, with no atom moved.", "The crystal has an inversion, which with time reversal keeps every level twofold, so no band's spins are split.", "Coordinates of k are in the reciprocal axes of the conventional cell.", "The remaining notes are on the crystal's structure and ground state.", "Without spin–orbit coupling, the gap in r²SCAN of a halide of Tl or Pb is typically about 10% too narrow.", "With spin–orbit coupling a gap in r²SCAN is usually too narrow, so it needn't be nearer the real one than the gap without."], "structure": {"cell": {"a": 5.908, "c": 19.863}, "sites": [["Cs", "3a", 0, 0, 0], ["Tl", "6c", 0, 0, 0.2128], ["Al", "3b", 0, 0, 0.5], ["F", "18h", 0.1471, 0.8529, 0.5516]], "relaxed_in": "r²SCAN", "starting_structure": "a calculated one from the Open Quantum Materials Database"}, "values": {"r²SCAN_gap_without_the_coupling_eV": 5.04, "r²SCAN_gap_with_the_coupling_eV": 4.83, "valence_top_at": "zone-boundary point k = (0, 0.5, 1)", "conduction_bottom_at": "zone-boundary point k = (0, 0.5, 1)", "valence_spin_splitting_meV": 0, "valence_spin_splitting_coefficient_α_eV_Å": 0, "conduction_spin_splitting_meV": 0, "conduction_spin_splitting_coefficient_α_eV_Å": 0}, "ground_state": {"method": "r²SCAN", "program": "dft", "energy_above_hull_meV_per_atom": 12, "magnetic_order": "none"}, "notes_on_the_results": {"notes": ["Without the coupling, neither edge is a threefold level that lies clear of the other bands, so no split-off energy is given."]}, "run_times": {"this_property": ["r²SCAN+SOC single point with band energies (10 atoms, 4×4×4 k-mesh, with a search for the band edges over many further k-points): 8 s on 16 vCPUs (Intel Xeon)."]}}